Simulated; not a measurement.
{"material": "Two layers of HfSe₂, antiparallel, under a vertical pressure of 2 GPa", "series": ["Two layers of HfSe₂, antiparallel: the vertical pressure changes"], "method": "Plane-wave PAW DFT in VASP, with static nuclei and a dipole correction, for a free-standing stack. It's relaxed in r²SCAN+rVV10 at 380 eV and 12×12 k-points, and again in each of rev-vdW-DF2, optB86b-vdW and LDA, on that method's own lattice. The lattice is the lone layer's. HSE06-D3(BJ) gives single points on the r²SCAN+rVV10 structures, at 350 eV and 9×9 k-points. Levels are generalised Kohn–Sham ones, on the mesh and the lines of symmetry, or for HSE06 on its mesh and at the main method's edges and valleys. Spin–orbit coupling is left out unless it's named, and starts with spin were tried in r²SCAN+rVV10. Each layer's type of structure is assumed, and it may never have been made in that form. The whole upper layer is shifted along the cell's long diagonal, and at each shift only its mean place in the plane is held. Each stacking keeps its symmetry, which in the hollows is threefold. Barriers and stresses are read from a Fourier series through those energies and slopes. The pressure is a constant force on the outermost atoms, whose work the energies include. Real bilayers switch by moving their walls, so the barrier gives no coercive field. The FFT grids are set by hand, so that compared runs share them, and VASP warns wherever one is under its accurate size.", "definitions": "In the eclipsed stacking the facing anions lie over each other, and the hollow ones are a third and two thirds of the cell's long diagonal from it. A stacking's letters are its planes' sites from the bottom, with capitals for the anions and a space between layers. Two layers are parallel if the sites run the same way from the first plane of each to its second. The binding energy is against the layers alone on the same lattice, per area of one interface, and a spacing is between the facing planes of atoms. The potential's step is the electrostatic potential in the vacuum above less that below, and so is positive where the dipole points up. An electron's vacuum level is that much higher below than above. The polarisation is the dipole per area, which is ε₀ times the step. The moved electrons are those that cross the middle of a gap as the layers are put together.", "known_errors": ["Against measurements, r²SCAN+rVV10's mean absolute error, as a share of their mean, is 16% for the steps of BN's and four dichalcogenides' parallel stacks of 2 to 6 layers (chiefly Wang et al., arXiv:2108.07659, and Cao et al., arXiv:2407.20303; 14 values, mostly too low; 18% in changes between like cases, with 13 of 16 the right way; mark met); 2.8% for a BN bilayer's steps up to 1.7 GPa (arXiv:2609.30491; 5 values, mostly too high; 13% in changes between like cases, with 10 of 10 the right way; mark met); 6% for the splittings at K between the layers of WSe₂ (2 values; 36% in changes between like cases, with 1 of 1 the right way; mark met); 7% for bilayers' shear modes (10 values, mostly too low; 29% in changes between like cases, with 4 of 4 the right way; mark met); 6% for their breathing modes (7 values, mostly too low; 48% in changes between like cases, with 5 of 5 the right way; mark met); 51% for a shear wall's width in WS₂ (Weston et al., arXiv:1911.12664, who don't define it; 1 value, too high; mark missed); 0.3% for hexagonal layers' lattice constants, against their bulk crystals' (11 values, mostly too high; 2.2% in changes between like cases, with 53 of 53 the right way; mark met); 1.6% for the distances between layers' middles, against their bulk crystals' (13 values, mostly too high; 3.4% in changes between like cases, with 67 of 67 the right way; mark met). The marks are our own, and were set beforehand.", "Barriers and binding energies weren't checked against measurements. In an early sample of these bilayers, the bridge's energy differs from the RPA's by 6% (40 cases, and 30% at worst) in r²SCAN+rVV10, and by 77% (40 cases, mostly above, and 124% at worst) in HSE06-D3(BJ). Neither the RPA nor HSE06-D3(BJ) has its own spacings, on which that energy depends steeply.", "The LDA has no long-range dispersion. Its binding energies in an early sample of bilayers differ from r²SCAN+rVV10's by 34% (144 cases, mostly below, and 50% at worst).", "In an early sample, Quantum ESPRESSO differs from VASP by 7% (47 cases, mostly below, and at worst −9.9 against +1.9 mV) in the step, and 11% (56 cases, mostly below, and 18% at worst) in the bridge's energy. Each such percentage is the sum of the differences' sizes over the sum of the values'. A later case can differ by more than the sample's worst.", "A Janus layer's own step differs between the codes through Quantum ESPRESSO's potentials, which were made for PBE. In one MoSSe layer its step is 11% under VASP's with PseudoDojo's and 5% over with SG15's, while harder potentials move VASP's by under 2%.", "Band edges and gaps weren't checked against measurements. These methods' gaps, HSE06's included, are usually under a free layer's quasiparticle gap."], "layers_from_the_bottom": [{"layer": "HfSe₂", "structure": "octahedral (T)", "r²SCAN+rVV10": {"own_lattice_constant_A": 3.748, "strain_percent": 0.0, "size_of_its_own_step_V": 0.0}}], "symmetry": "The two hollow stackings are each other's mirror images, with the same energy and opposite dipoles. So only the first is listed, and the bridge and the eclipsed stacking have no vertical dipole.", "lattice_constant_A": {"r²SCAN+rVV10": 3.748, "rev-vdW-DF2": 3.734, "optB86b-vdW": 3.728, "LDA": 3.674}, "stackings": {"first hollow": {"sites": "AbC AcB", "spacing_A": {"r²SCAN+rVV10": 2.958, "rev-vdW-DF2": 2.886, "optB86b-vdW": 2.889, "LDA": 2.781}, "potential's_step_mV": {"r²SCAN+rVV10": 77.3, "rev-vdW-DF2": 98.2, "optB86b-vdW": 98.6, "LDA": 129.5, "HSE06-D3(BJ)": 68.1}, "upward_force_left_on_the_upper_layer_eV_per_A_per_cell": {"HSE06-D3(BJ)": -0.161}, "electrons_moved_up_1e12_per_cm2": {"r²SCAN+rVV10": [-1.85]}, "rise_of_the_mean_potential_at_the_atoms_between_the_layers_mV": {"r²SCAN+rVV10": 62.9, "rev-vdW-DF2": 80.9, "rev-vdW-DF2 with spin–orbit coupling": 80.2, "optB86b-vdW": 81.1, "LDA": 104.2, "HSE06": 54.3}, "shear_mode_of_rigid_layers_per_cm": {"r²SCAN+rVV10": 16.0, "rev-vdW-DF2": 16.2, "optB86b-vdW": 16.2, "LDA": 16.2}, "breathing_mode_of_rigid_layers_per_cm": {"r²SCAN+rVV10": 37.1, "rev-vdW-DF2": 37.8, "optB86b-vdW": 37.6, "LDA": 40.0}, "gap_eV": {"r²SCAN+rVV10": 0.87, "rev-vdW-DF2": 0.413, "optB86b-vdW": 0.406, "LDA": 0.177, "HSE06": 1.215}, "valence_and_conduction_edges_against_the_vacuum_above_eV": {"r²SCAN+rVV10": [-5.831, -4.962], "rev-vdW-DF2": [-5.578, -5.165], "optB86b-vdW": [-5.53, -5.124], "LDA": [-5.447, -5.269], "HSE06": [-6.026, -4.811]}, "their_places": {"r²SCAN+rVV10": ["Γ, with 73% and 27% on the layers from the bottom", "M, with 10% and 90% on the layers from the bottom"], "rev-vdW-DF2 with spin–orbit coupling": ["Γ, with 74% and 26% on the layers from the bottom", "M, with 10% and 90% on the layers from the bottom"], "HSE06": ["Γ, with 70% and 30% on the layers from the bottom", "M, with 20% and 80% on the layers from the bottom"]}}, "bridge": {"sites": "midway between the hollows", "energy_over_the_first_hollow_meV_per_cell": {"r²SCAN+rVV10": 25.24, "LDA": 24.03, "HSE06-D3(BJ)": 34.12}, "spacing_A": {"r²SCAN+rVV10": 3.038, "LDA": 2.859}, "upward_force_left_on_the_upper_layer_eV_per_A_per_cell": {"HSE06-D3(BJ)": -0.156}}, "eclipsed": {"sites": "AbC CbA", "energy_over_the_first_hollow_meV_per_cell": {"r²SCAN+rVV10": 143.12, "optB86b-vdW": 140.77, "LDA": 129.58, "HSE06-D3(BJ)": 187.79}, "spacing_A": {"r²SCAN+rVV10": 3.44, "rev-vdW-DF2": 3.367, "optB86b-vdW": 3.368, "LDA": 3.262}, "upward_force_left_on_the_upper_layer_eV_per_A_per_cell": {"HSE06-D3(BJ)": -0.14}}}, "sliding_between_the_hollows": {"change_in_the_step_from_the_first_to_the_second_mV": {"r²SCAN+rVV10": -154.7, "rev-vdW-DF2": -196.4, "optB86b-vdW": -197.2, "LDA": -259.1, "HSE06-D3(BJ)": -136.1}, "half_the_change_in_polarisation_pC_per_m": {"r²SCAN+rVV10": 0.685, "rev-vdW-DF2": 0.869, "optB86b-vdW": 0.873, "LDA": 1.147, "HSE06-D3(BJ)": 0.603}, "methods_agree_on_that_change's_sign": "yes", "barrier_from_the_lower_hollow_meV_per_cell": {"r²SCAN+rVV10": 25.24, "LDA": 24.03}, "barrier_from_the_lower_hollow_meV_per_A2": {"r²SCAN+rVV10": 2.075, "LDA": 2.055}, "largest_shear_stress_out_of_the_lower_hollow_MPa": {"r²SCAN+rVV10": 480.0, "optB86b-vdW": 486.0, "LDA": 487.0}}, "lone_wall_between_opposite_domains": {"model": "These are worked out from each method's sliding curve and the layer's stiffness, by the continuum Frenkel–Kontorova model of two flat sheets that share the strain, and not from a cell with a wall in it. A shear wall runs along the slip, and a tensile one across it. The width is the slip over its steepest gradient.", "layer's_C11_and_C12_N_per_m": {"r²SCAN+rVV10": [78.9, 14.5], "rev-vdW-DF2": [72.4, 13.2], "optB86b-vdW": [73.1, 13.6], "LDA": [75.6, 14.1]}, "shear_wall's_energy_eV_per_nm": {"r²SCAN+rVV10": 0.928, "rev-vdW-DF2": 0.89, "optB86b-vdW": 0.889, "LDA": 0.889}, "shear_wall's_width_nm": {"r²SCAN+rVV10": 3.37, "rev-vdW-DF2": 3.2, "optB86b-vdW": 3.21, "LDA": 3.24}, "tensile_wall's_energy_eV_per_nm": {"r²SCAN+rVV10": 1.452, "rev-vdW-DF2": 1.392, "optB86b-vdW": 1.394, "LDA": 1.393}, "tensile_wall's_width_nm": {"r²SCAN+rVV10": 5.27, "rev-vdW-DF2": 5.01, "optB86b-vdW": 5.04, "LDA": 5.08}}, "r²SCAN+rVV10_along_the_long_diagonal": {"shift_from_the_eclipsed_stacking_A": [0.0, 1.082, 2.164, 2.705, 3.246], "energy_meV_per_cell": [143.12, 82.76, 0.0, 14.15, 25.24], "spacing_A": [3.44, 3.224, 2.958, 2.999, 3.038], "potential's_step_mV": [0.0, 20.3, 77.3, 54.0, 0.0]}, "r²SCAN+rVV10_structure_in_the_first_hollow": {"cell_A": [[3.2462, -1.8742, 0.0], [3.2462, 1.8742, 0.0], [0.0, 0.0, 24.0]], "fractional_positions": {"Se": "0.0000 0.0000 0.3094; 0.6667 0.6667 0.4384; 0.0000 0.0000 0.5616; 0.3333 0.3333 0.6905", "Hf": "0.3333 0.3333 0.3738; 0.6667 0.6667 0.6262"}}, "run_times": ["r²SCAN+rVV10 relaxation in VASP, 7 runs (3 to 6 atoms): 72 to 349 s each on 8 vCPUs (AMD EPYC, Intel Xeon).", "r²SCAN+rVV10 relaxation in VASP, 4 runs (6 atoms): 466 to 592 s each on 16 vCPUs (AMD EPYC).", "r²SCAN+rVV10 single point and bands in VASP (6 atoms): 120 s on 16 vCPUs (AMD EPYC).", "r²SCAN+rVV10 single points in VASP (6 atoms): 670 s on 8 vCPUs (AMD EPYC).", "rev-vdW-DF2 relaxation in VASP, 9 runs (3 to 6 atoms): 47 to 1,092 s each on 8 vCPUs (AMD EPYC, Intel Xeon).", "rev-vdW-DF2 single point and bands in VASP (6 atoms): 63 s on 8 vCPUs (AMD EPYC).", "rev-vdW-DF2 single point and bands with spin–orbit coupling in VASP (6 atoms): 441 s on 16 vCPUs (AMD EPYC).", "rev-vdW-DF2 single points in VASP (6 atoms): 304 s on 8 vCPUs (Intel Xeon).", "optB86b-vdW relaxation in VASP, 9 runs (3 to 6 atoms): 33 to 514 s each on 8 vCPUs (AMD EPYC, Intel Xeon).", "optB86b-vdW single point and bands in VASP (6 atoms): 77 s on 8 vCPUs (Intel Xeon).", "optB86b-vdW single points in VASP (6 atoms): 310 s on 8 vCPUs (AMD EPYC).", "LDA relaxation in VASP, 9 runs (3 to 6 atoms): 30 to 428 s each on 8 vCPUs (AMD EPYC, Intel Xeon).", "LDA single point and bands in VASP (6 atoms): 87 s on 8 vCPUs (AMD EPYC).", "LDA single points in VASP (6 atoms): 215 s on 8 vCPUs (AMD EPYC).", "HSE06-D3(BJ) single point in VASP, 3 runs (6 atoms): 680 to 1,130 s each on 32 vCPUs (AMD EPYC).", "r²SCAN+rVV10 single points with spin in VASP (6 atoms): 503 s on 8 vCPUs (AMD EPYC).", "r²SCAN+rVV10 single points of the layers, together and alone, in VASP (6 atoms): 211 s on 8 vCPUs (AMD EPYC)."]}